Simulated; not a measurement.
{"formula": "Cd2Re2O7", "space_group": "Fd-3m", "property": "sound speeds, the Debye temperature, and rough estimates of the thermal conductivity", "method": {"name": "Christoffel's equation for sound, starting from the crystal as relaxed in r²SCAN+D4", "program": "dft", "in_general": "The elastic constants, from strained cells in the ground state's own method, give the speeds and the Debye temperature. Cahill's model gives the conductivity of a glass, and Slack's formula a rough one for the crystal, with no scattering calculated and the anharmonicity guessed from Poisson's ratio. In our test on 51 measured crystals, with r²SCAN's elastic constants, Slack's was typically off by a factor of 2.6, either way. The ground state's own program gives the stresses. Our own scripts fit the elastic constants to them, and apply the published formulas.", "caveats": ["The ground state's runs didn't search the filling of the open d or f shell, so a state of lower energy, perhaps with a gap, may have been missed."]}, "values": {"longitudinal_sound_speed_of_a_polycrystal_in_km/s": null, "shear_sound_speed_of_a_polycrystal_in_km/s": null, "Debye_mean_of_the_sound_speeds_in_km/s": null, "highest_sound_speed_in_any_direction_in_km/s": null, "lowest_sound_speed_in_any_direction_in_km/s": null, "acoustic_impedance_of_a_polycrystal_in_MRayl": null, "Debye_temperature_from_the_elastic_constants_in_K": null, "least_lattice_thermal_conductivity_at_300_K_by_Cahill's_model_in_W/(m_K)": null, "lattice_thermal_conductivity_at_300_K_by_Slack's_formula_in_W/(m_K)": null}, "structure": {"origin_choice": 2, "cell": {"a": 10.232}, "sites": [["Cd", "16c", 0, 0, 0], ["Re", "16d", 0.5, 0.5, 0.5], ["O", "8a", 0.125, 0.125, 0.125], ["O", "48f", 0.4318, 0.125, 0.125]], "relaxed_in": "r²SCAN+D4", "starting_structure": "a measured one from the Crystallography Open Database"}, "notes_on_the_results": {"notes": ["Sound, from the elastic constants by the DFT code's r²SCAN+D4: not settled. By the program dftd4, D4's coefficients change steeply with the strain, as they do at a step in that term, so the stresses give no reliable elastic constants."]}, "run_times": {"this_calculation": ["r²SCAN+D4 relaxation in a fixed cell for the elastic constants, 5 runs (44 atoms, 7×7×7 k-mesh, spin-polarised): from 9.3 min (3 steps) to 2.7 h (11 steps) on 16 vCPUs, summing to 8.2 h.", "dftd4, D4 dispersion coefficients under strain (44 atoms): 2 s on 4 vCPUs (AMD EPYC).", "Together these used 132 vCPU-hours."]}}